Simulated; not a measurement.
{"material": "amorphous Ba₀.₈Ge₀.₂O₁.₂ on GaSb", "family": "amorphous insulators on silicon, germanium and other cubic channels", "design": {"channel": "GaSb", "host": "Ba", "guest": "Ge", "share": 0.2, "nitrogen": 0}, "what": "one periodic stack of amorphous Ba₀.₈Ge₀.₂O₁.₂ and GaSb(001), with two interfaces", "formula": "Ba52Ga48Ge13O90Sb40", "method": "A stack is periodic, with two abrupt interfaces on GaSb(001), and has no native oxide, interlayer, hydrogen or fixed charge. Both of the channel's faces end in Ga. The insulator has just enough extra anions to take the electrons of the faces' cut bonds. The insulator was melted and quenched between the faces by the learned potential PET-MAD, with every mass set to 25 u, under restraints that keep the channel whole, its back bonds free of anions, the anions apart and the film unpolarised. Then r²SCAN relaxed it for up to about eight steps at one k-point, with the channel's inner planes held, and lined up the two sides by the potentials at their atoms. The insulator's edges are medians over 6 cells of the glass alone, which PET-MAD quenched and r²SCAN relaxed. They are from PBE0 with 1/ε∞ of exact exchange, in one snapshot of PET-MAD's zero-point and 300 K vibrations. The channel's edges are HSE06's at r²SCAN's lattice, with the valence edge raised as spin–orbit coupling raises r²SCAN's. The code is our DFT code, but for the channel's lattice and spin–orbit shift and the glass's ε∞, which are VASP's.", "check_against_measurements": {"summary": "This method failed its check, against internal photoemission from one group on 12 channels and photoemission from seven groups on silicon. Between channels, a change in the insulator's conduction edge over the channel's valence edge was 0.68 eV off (root mean square), where 0.5 was allowed and predicting no change gives 0.70. A change of insulator was 0.69 eV off for electrons, against 0.64, and 0.87 for holes, against 0.92. Without silica, both were about twice as far off as predicting no change. Against internal photoemission, the conduction edges of insulators other than silica lay 0.5 eV too low on silicon, on average, and 0.5 eV too high on germanium. Barriers for holes were 0.7 eV too high on average, and Al₂O₃'s and HfO₂'s on silicon 0.9 to 2.3 eV too high. Nine of the alloy channels weren't compared, SiGe among them. The channel's gap, which the barrier for electrons subtracts, is unchecked, as are the density, the permittivity and the bonds.", "properties": {}}, "caveats": ["The potential feels no long-range field, and it sets where the ions near the interface end up, and so the interface's dipole. Melting eight pairs again in r²SCAN moved their mean barriers by up to 0.7 eV, and the standard errors leave that out.", "A stack has a gap if r²SCAN gives it over 0.3 eV at its one k-point. The others are averaged in, and the mean is unsound if they are the majority.", "By our own rule, a cell is partly crystallised if its cations' strongest Bragg peak is over half a perfect crystal's. Glassy ones have 0.15 to 0.4 of it, and some lie between.", "The hybrid's gaps of these glasses can miss those of real films by about 2 eV either way. Silica's is 9.9 eV against a measured 8.9 (Afanas'ev and Stesmans, 2000)."], "this_stack": {"electron_barrier_ev": 1.82, "hole_barrier_ev": 2.335, "r2scan_gap_at_one_k_point_ev": 1.098}, "mean_of_all_stacks": {"electron_barrier_ev": 1.635, "hole_barrier_ev": 2.52, "percent_with_a_gap": 90.0}, "partly_crystallised": false, "strongest_bragg_peak_of_the_cations": 0.15, "mean_atom_of_the_channel_faces": {"bonds_to_insulator_anions": 1.938, "bonds_to_insulator_cations": 0.0, "bonds_along_the_face": 0.0, "share_with_under_four_bonds": 0.062}, "largest_force_left_ev_angstrom": 0.274, "quench_ps": 13.8, "structure_from_learned_potential": {"lattice_angstrom": [[12.272, 0.0, 0.0], [0.0, 12.272, 0.0], [0.0, 0.0, 39.026]], "sites_fractional": [["Ga", 0.9923, 0.9975, 0.3844], ["Ga", 0.1852, 0.2102, 0.3983], ["Ga", 0.0423, 0.5233, 0.3992], ["Ga", 0.2199, 0.712, 0.3781], ["Ga", 0.5122, 0.0146, 0.3935], ["Ga", 0.7226, 0.2147, 0.4031], ["Ga", 0.5409, 0.4705, 0.4054], ["Ga", 0.8034, 0.8063, 0.3923], ["Sb", 0.122, 0.3723, 0.3568], ["Sb", 0.3645, 0.1286, 0.3577], ["Sb", 0.1268, 0.8757, 0.3485], ["Sb", 0.3943, 0.609, 0.3591], ["Sb", 0.6382, 0.3641, 0.357], ["Sb", 0.8608, 0.1305, 0.3539], ["Sb", 0.6304, 0.8778, 0.3554], ["Sb", 0.8848, 0.6291, 0.3587], ["Ga", 0.9951, 0.2512, 0.3157], ["Ga", 0.2566, 0.0041, 0.3138], ["Ga", 0.9962, 0.7457, 0.3136], ["Ga", 0.2539, 0.4979, 0.3168], ["Ga", 0.4962, 0.2498, 0.3169], ["Ga", 0.7479, 0.0009, 0.3139], ["Ga", 0.5004, 0.7472, 0.3166], ["Ga", 0.7548, 0.5045, 0.3172], ["Sb", 0.125, 0.125, 0.2751], ["Sb", 0.375, 0.375, 0.2751], ["Sb", 0.125, 0.625, 0.2751], ["Sb", 0.375, 0.875, 0.2751], ["Sb", 0.625, 0.125, 0.2751], ["Sb", 0.875, 0.375, 0.2751], ["Sb", 0.625, 0.625, 0.2751], ["Sb", 0.875, 0.875, 0.2751], ["Ga", 0.0, 0.0, 0.2358], ["Ga", 0.25, 0.25, 0.2358], ["Ga", 0.0, 0.5, 0.2358], ["Ga", 0.25, 0.75, 0.2358], ["Ga", 0.5, 0.0, 0.2358], ["Ga", 0.75, 0.25, 0.2358], ["Ga", 0.5, 0.5, 0.2358], ["Ga", 0.75, 0.75, 0.2358], ["Sb", 0.125, 0.375, 0.1965], ["Sb", 0.375, 0.125, 0.1965], ["Sb", 0.125, 0.875, 0.1965], ["Sb", 0.375, 0.625, 0.1965], ["Sb", 0.625, 0.375, 0.1965], ["Sb", 0.875, 0.125, 0.1965], ["Sb", 0.625, 0.875, 0.1965], ["Sb", 0.875, 0.625, 0.1965], ["Ga", 0.0, 0.25, 0.1572], ["Ga", 0.25, 0.0, 0.1572], ["Ga", 0.0, 0.75, 0.1572], ["Ga", 0.25, 0.5, 0.1572], ["Ga", 0.5, 0.25, 0.1572], ["Ga", 0.75, 0.0, 0.1572], ["Ga", 0.5, 0.75, 0.1572], ["Ga", 0.75, 0.5, 0.1572], ["Sb", 0.125, 0.125, 0.1179], ["Sb", 0.375, 0.375, 0.1179], ["Sb", 0.125, 0.625, 0.1179], ["Sb", 0.375, 0.875, 0.1179], ["Sb", 0.625, 0.125, 0.1179], ["Sb", 0.875, 0.375, 0.1179], ["Sb", 0.625, 0.625, 0.1179], ["Sb", 0.875, 0.875, 0.1179], ["Ga", 0.9958, 0.0041, 0.0795], ["Ga", 0.2497, 0.2504, 0.0793], ["Ga", 0.9969, 0.5021, 0.0778], ["Ga", 0.2511, 0.7488, 0.0785], ["Ga", 0.4994, 0.9998, 0.0781], ["Ga", 0.7472, 0.2538, 0.0763], ["Ga", 0.5047, 0.4958, 0.0768], ["Ga", 0.7482, 0.7499, 0.0784], ["Sb", 0.1193, 0.3682, 0.0393], ["Sb", 0.3754, 0.1289, 0.0398], ["Sb", 0.119, 0.8755, 0.0428], ["Sb", 0.3829, 0.6299, 0.0378], ["Sb", 0.6278, 0.3778, 0.0329], ["Sb", 0.8757, 0.1267, 0.0375], ["Sb", 0.6281, 0.8779, 0.0381], ["Sb", 0.8701, 0.6262, 0.0379], ["Ga", 0.0223, 0.2177, 0.9967], ["Ga", 0.2258, 0.0171, 0.0055], ["Ga", 0.9778, 0.777, 0.0014], ["Ga", 0.2704, 0.4733, 0.0049], ["Ga", 0.4756, 0.2685, 0.9965], ["Ga", 0.7765, 0.9821, 0.9985], ["Ga", 0.534, 0.7386, 0.9948], ["Ga", 0.7329, 0.53, 0.992], ["Ba", 0.4112, 0.8876, 0.7776], ["Ba", 0.9754, 0.8511, 0.5984], ["Ba", 0.6443, 0.0704, 0.7322], ["O", 0.0118, 0.1782, 0.7873], ["Ba", 0.6363, 0.4031, 0.7779], ["Ba", 0.7074, 0.75, 0.7071], ["O", 0.5286, 0.8313, 0.6144], ["O", 0.6411, 0.1434, 0.574], ["O", 0.5327, 0.2061, 0.5108], ["O", 0.2191, 0.2452, 0.4419], ["O", 0.085, 0.0969, 0.4056], ["Ba", 0.4893, 0.003, 0.9552], ["Ba", 0.1043, 0.0662, 0.4698], ["O", 0.4388, 0.0604, 0.7446], ["Ba", 0.3379, 0.2852, 0.6044], ["Ba", 0.2438, 0.5232, 0.7933], ["O", 0.0134, 0.1303, 0.6753], ["O", 0.9931, 0.6531, 0.6206], ["O", 0.0562, 0.5622, 0.8181], ["O", 0.7119, 0.0089, 0.9574], ["Ba", 0.9433, 0.3304, 0.4717], ["O", 0.2789, 0.3957, 0.8971], ["O", 0.2791, 0.9508, 0.9672], ["Ba", 0.3857, 0.2187, 0.7823], ["Ge", 0.1966, 0.7902, 0.7382], ["Ba", 0.2542, 0.7438, 0.9657], ["O", 0.3465, 0.2159, 0.6673], ["O", 0.0705, 0.2186, 0.5162], ["O", 0.5656, 0.8028, 0.8305], ["O", 0.7501, 0.7776, 0.4369], ["O", 0.4489, 0.4628, 0.5152], ["O", 0.9544, 0.8482, 0.8994], ["Ge", 0.5301, 0.1117, 0.5452], ["Ba", 0.9398, 0.9478, 0.7172], ["O", 0.5629, 0.4332, 0.8973], ["Ba", 0.2088, 0.6144, 0.5685], ["Ba", 0.4853, 0.5139, 0.9453], ["Ba", 0.7371, 0.4874, 0.8782], ["O", 0.8785, 0.8772, 0.9848], ["Ba", 0.845, 0.1973, 0.916], ["O", 0.6314, 0.6345, 0.9804], ["Ge", 0.9117, 0.9458, 0.8684], ["O", 0.8677, 0.7651, 0.7444], ["Ba", 0.978, 0.7091, 0.4563], ["O", 0.7734, 0.49, 0.7232], ["Ba", 0.8489, 0.5707, 0.5437], ["Ba", 0.6504, 0.959, 0.4623], ["Ba", 0.2489, 0.2512, 0.9463], ["O", 0.484, 0.4382, 0.5916], ["Ba", 0.4268, 0.1887, 0.451], ["O", 0.4646, 0.4077, 0.4395], ["O", 0.2155, 0.5051, 0.9599], ["O", 0.8525, 0.3226, 0.8673], ["Ge", 0.0542, 0.1121, 0.6324], ["Ge", 0.6783, 0.6743, 0.4596], ["O", 0.4124, 0.6473, 0.8094], ["O", 0.7462, 0.241, 0.7504], ["Ge", 0.108, 0.2643, 0.7672], ["O", 0.9473, 0.1061, 0.6011], ["Ba", 0.6645, 0.9764, 0.6276], ["Ge", 0.4968, 0.5189, 0.5538], ["Ba", 0.2828, 0.051, 0.7001], ["Ba", 0.0839, 0.7172, 0.859], ["O", 0.8757, 0.4597, 0.604], ["Ba", 0.5929, 0.0229, 0.8387], ["O", 0.58, 0.7212, 0.7632], ["Ba", 0.1791, 0.0807, 0.5564], ["Ba", 0.1052, 0.9821, 0.9265], ["O", 0.749, 0.9431, 0.6885], ["O", 0.4294, 0.6443, 0.5598], ["O", 0.273, 0.7081, 0.6219], ["O", 0.5745, 0.7443, 0.4821], ["Ba", 0.7809, 0.8143, 0.8005], ["O", 0.287, 0.0847, 0.4973], ["O", 0.1769, 0.6465, 0.7432], ["O", 0.9943, 0.5037, 0.4421], ["Ba", 0.3316, 0.8913, 0.6058], ["O", 0.1907, 0.8653, 0.7766], ["Ba", 0.1251, 0.0207, 0.8147], ["O", 0.9127, 0.897, 0.4105], ["Ge", 0.103, 0.8356, 0.5224], ["O", 0.0494, 0.7148, 0.9663], ["Ge", 0.5529, 0.6788, 0.8061], ["Ge", 0.3242, 0.0104, 0.8729], ["Ba", 0.6914, 0.3553, 0.5929], ["Ba", 0.8336, 0.0637, 0.55], ["O", 0.72, 0.0006, 0.7867], ["O", 0.7961, 0.5936, 0.6582], ["O", 0.9995, 0.4791, 0.6694], ["O", 0.47, 0.2132, 0.9533], ["O", 0.5852, 0.5655, 0.6853], ["O", 0.7657, 0.2659, 0.444], ["Ba", 0.1594, 0.646, 0.6692], ["O", 0.199, 0.1892, 0.7415], ["Ba", 0.1705, 0.3334, 0.6826], ["Ba", 0.4277, 0.7626, 0.8796], ["O", 0.9772, 0.0706, 0.8777], ["Ge", 0.9198, 0.5428, 0.6377], ["Ba", 0.477, 0.3498, 0.6895], ["O", 0.9984, 0.2786, 0.9549], ["Ba", 0.9904, 0.5042, 0.9598], ["O", 0.0195, 0.9489, 0.5332], ["O", 0.0332, 0.7129, 0.5316], ["O", 0.134, 0.2258, 0.6191], ["Ba", 0.26, 0.3156, 0.5068], ["Ba", 0.0471, 0.3784, 0.8507], ["O", 0.134, 0.9935, 0.6242], ["Ba", 0.4589, 0.6256, 0.6307], ["O", 0.4515, 0.403, 0.7528], ["O", 0.2396, 0.8912, 0.8751], ["O", 0.1449, 0.8424, 0.4794], ["O", 0.5719, 0.2326, 0.8246], ["O", 0.9613, 0.8907, 0.8297], ["O", 0.0468, 0.3673, 0.7424], ["O", 0.1381, 0.6414, 0.4093], ["O", 0.8353, 0.3742, 0.5278], ["O", 0.1889, 0.319, 0.8011], ["O", 0.4639, 0.9699, 0.4363], ["Ba", 0.8123, 0.1792, 0.808], ["Ba", 0.4622, 0.2787, 0.878], ["O", 0.2209, 0.8498, 0.5488], ["O", 0.6404, 0.5385, 0.5523], ["Ba", 0.7706, 0.8272, 0.9306], ["Ge", 0.7125, 0.4995, 0.6826], ["O", 0.7863, 0.4928, 0.9504], ["O", 0.3485, 0.044, 0.8295], ["O", 0.3321, 0.8025, 0.7226], ["O", 0.2603, 0.1148, 0.896], ["Ge", 0.2203, 0.5138, 0.9131], ["O", 0.2013, 0.4044, 0.5615], ["O", 0.1102, 0.837, 0.7057], ["O", 0.4533, 0.9761, 0.8906], ["O", 0.6984, 0.3721, 0.6627], ["O", 0.4071, 0.1107, 0.5696], ["O", 0.7777, 0.6115, 0.4839], ["O", 0.3745, 0.3798, 0.9886], ["O", 0.5566, 0.9796, 0.5261], ["O", 0.6495, 0.5838, 0.8205], ["Ba", 0.4152, 0.591, 0.4664], ["Ba", 0.8743, 0.2958, 0.7042], ["Ba", 0.0139, 0.3242, 0.5723], ["O", 0.6144, 0.1132, 0.4134], ["Ba", 0.9657, 0.581, 0.7505], ["Ba", 0.6104, 0.7853, 0.5554], ["O", 0.7699, 0.9596, 0.8725], ["O", 0.0849, 0.529, 0.8997], ["O", 0.7821, 0.8936, 0.5809], ["O", 0.1266, 0.1134, 0.9851], ["Ba", 0.3636, 0.9065, 0.4929], ["O", 0.4748, 0.7727, 0.9531], ["Ba", 0.4199, 0.6029, 0.7277], ["O", 0.6047, 0.5784, 0.4342], ["O", 0.3247, 0.4943, 0.6765], ["O", 0.2949, 0.6331, 0.9069], ["Ba", 0.6499, 0.3785, 0.4913]]}, "structure_after_r2scan": {"lattice_angstrom": [[12.272, 0.0, 0.0], [0.0, 12.272, 0.0], [0.0, 0.0, 39.026]], "sites_fractional": [["Ga", 0.9933, 0.9949, 0.3842], ["Ga", 0.1833, 0.2096, 0.3984], ["Ga", 0.0334, 0.5244, 0.3974], ["Ga", 0.2207, 0.7107, 0.3782], ["Ga", 0.5145, 0.0141, 0.3915], ["Ga", 0.728, 0.2125, 0.401], ["Ga", 0.5445, 0.4763, 0.4055], ["Ga", 0.7977, 0.8092, 0.3923], ["Sb", 0.1198, 0.3717, 0.3568], ["Sb", 0.3633, 0.1288, 0.3573], ["Sb", 0.1294, 0.875, 0.3485], ["Sb", 0.3952, 0.6087, 0.3589], ["Sb", 0.6407, 0.3668, 0.3571], ["Sb", 0.8634, 0.1271, 0.3527], ["Sb", 0.6305, 0.8785, 0.3536], ["Sb", 0.8807, 0.6324, 0.3584], ["Ga", 0.9959, 0.2513, 0.3153], ["Ga", 0.2573, 0.0049, 0.3135], ["Ga", 0.9965, 0.746, 0.3138], ["Ga", 0.2531, 0.4966, 0.317], ["Ga", 0.4972, 0.2514, 0.3175], ["Ga", 0.7479, 0.0009, 0.3129], ["Ga", 0.4997, 0.7469, 0.3162], ["Ga", 0.7547, 0.5051, 0.3169], ["Sb", 0.125, 0.125, 0.2751], ["Sb", 0.375, 0.375, 0.2751], ["Sb", 0.125, 0.625, 0.2751], ["Sb", 0.375, 0.875, 0.2751], ["Sb", 0.625, 0.125, 0.2751], ["Sb", 0.875, 0.375, 0.2751], ["Sb", 0.625, 0.625, 0.2751], ["Sb", 0.875, 0.875, 0.2751], ["Ga", 0.0, 0.0, 0.2358], ["Ga", 0.25, 0.25, 0.2358], ["Ga", 0.0, 0.5, 0.2358], ["Ga", 0.25, 0.75, 0.2358], ["Ga", 0.5, 0.0, 0.2358], ["Ga", 0.75, 0.25, 0.2358], ["Ga", 0.5, 0.5, 0.2358], ["Ga", 0.75, 0.75, 0.2358], ["Sb", 0.125, 0.375, 0.1965], ["Sb", 0.375, 0.125, 0.1965], ["Sb", 0.125, 0.875, 0.1965], ["Sb", 0.375, 0.625, 0.1965], ["Sb", 0.625, 0.375, 0.1965], ["Sb", 0.875, 0.125, 0.1965], ["Sb", 0.625, 0.875, 0.1965], ["Sb", 0.875, 0.625, 0.1965], ["Ga", 0.0, 0.25, 0.1572], ["Ga", 0.25, 0.0, 0.1572], ["Ga", 0.0, 0.75, 0.1572], ["Ga", 0.25, 0.5, 0.1572], ["Ga", 0.5, 0.25, 0.1572], ["Ga", 0.75, 0.0, 0.1572], ["Ga", 0.5, 0.75, 0.1572], ["Ga", 0.75, 0.5, 0.1572], ["Sb", 0.125, 0.125, 0.1179], ["Sb", 0.375, 0.375, 0.1179], ["Sb", 0.125, 0.625, 0.1179], ["Sb", 0.375, 0.875, 0.1179], ["Sb", 0.625, 0.125, 0.1179], ["Sb", 0.875, 0.375, 0.1179], ["Sb", 0.625, 0.625, 0.1179], ["Sb", 0.875, 0.875, 0.1179], ["Ga", 0.996, 0.0035, 0.0795], ["Ga", 0.2504, 0.2502, 0.0795], ["Ga", 0.9964, 0.5026, 0.0777], ["Ga", 0.2512, 0.7488, 0.0784], ["Ga", 0.5012, 0.9984, 0.078], ["Ga", 0.7477, 0.2536, 0.0762], ["Ga", 0.5062, 0.4946, 0.0768], ["Ga", 0.7476, 0.7504, 0.0782], ["Sb", 0.1196, 0.3676, 0.0395], ["Sb", 0.3762, 0.128, 0.04], ["Sb", 0.1185, 0.8747, 0.0421], ["Sb", 0.3835, 0.6279, 0.038], ["Sb", 0.6284, 0.3772, 0.0323], ["Sb", 0.8763, 0.126, 0.0375], ["Sb", 0.6284, 0.8769, 0.037], ["Sb", 0.8711, 0.6288, 0.0374], ["Ga", 0.0238, 0.217, 0.9969], ["Ga", 0.2271, 0.0172, 0.0053], ["Ga", 0.9785, 0.7778, 0.9991], ["Ga", 0.2721, 0.4715, 0.005], ["Ga", 0.475, 0.2664, 0.9962], ["Ga", 0.7778, 0.983, 0.9976], ["Ga", 0.5325, 0.7341, 0.9944], ["Ga", 0.7341, 0.5313, 0.9918], ["Ba", 0.4136, 0.8826, 0.7763], ["Ba", 0.9799, 0.8337, 0.5971], ["Ba", 0.6468, 0.0672, 0.7318], ["O", 0.0081, 0.183, 0.7885], ["Ba", 0.6355, 0.3984, 0.7809], ["Ba", 0.7103, 0.7391, 0.7094], ["O", 0.5285, 0.8179, 0.6133], ["O", 0.6457, 0.135, 0.5721], ["O", 0.55, 0.1871, 0.5054], ["O", 0.2166, 0.2449, 0.442], ["O", 0.0822, 0.0973, 0.4055], ["Ba", 0.4882, 0.0021, 0.955], ["Ba", 0.1108, 0.055, 0.4697], ["O", 0.4416, 0.0562, 0.7445], ["Ba", 0.3378, 0.2812, 0.6057], ["Ba", 0.2475, 0.5205, 0.7965], ["O", 0.0263, 0.1193, 0.6753], ["O", 0.9925, 0.6369, 0.6195], ["O", 0.057, 0.5612, 0.8202], ["O", 0.7154, 0.0142, 0.9564], ["Ba", 0.96, 0.319, 0.4676], ["O", 0.2891, 0.401, 0.8998], ["O", 0.281, 0.9528, 0.9668], ["Ba", 0.3857, 0.2138, 0.7837], ["Ge", 0.2002, 0.785, 0.7342], ["Ba", 0.2552, 0.7447, 0.9656], ["O", 0.3437, 0.2059, 0.6687], ["O", 0.0773, 0.1997, 0.5174], ["O", 0.5637, 0.801, 0.8304], ["O", 0.7333, 0.7906, 0.4354], ["O", 0.4538, 0.4369, 0.5161], ["O", 0.944, 0.8436, 0.8979], ["Ge", 0.5352, 0.106, 0.5431], ["Ba", 0.9456, 0.9362, 0.7147], ["O", 0.5631, 0.4432, 0.896], ["Ba", 0.2173, 0.6015, 0.5659], ["Ba", 0.4861, 0.5077, 0.9465], ["Ba", 0.7418, 0.4908, 0.8792], ["O", 0.8799, 0.8795, 0.9829], ["Ba", 0.8381, 0.1981, 0.9186], ["O", 0.6324, 0.634, 0.9791], ["Ge", 0.9076, 0.9505, 0.8691], ["O", 0.8706, 0.7627, 0.7465], ["Ba", 0.9761, 0.7082, 0.456], ["O", 0.7788, 0.4865, 0.7237], ["Ba", 0.8552, 0.5614, 0.5418], ["Ba", 0.6528, 0.982, 0.4631], ["Ba", 0.248, 0.2458, 0.9454], ["O", 0.4897, 0.429, 0.5928], ["Ba", 0.4263, 0.1893, 0.448], ["O", 0.4693, 0.4059, 0.4382], ["O", 0.2224, 0.5172, 0.9606], ["O", 0.8439, 0.3195, 0.8659], ["Ge", 0.056, 0.0994, 0.6315], ["Ge", 0.6735, 0.6844, 0.4598], ["O", 0.4172, 0.6377, 0.8115], ["O", 0.7454, 0.2382, 0.7533], ["Ge", 0.1094, 0.2649, 0.769], ["O", 0.9437, 0.0975, 0.6022], ["Ba", 0.6707, 0.96, 0.6265], ["Ge", 0.5039, 0.501, 0.5533], ["Ba", 0.2794, 0.0426, 0.7024], ["Ba", 0.0841, 0.7117, 0.8658], ["O", 0.8723, 0.4466, 0.6016], ["Ba", 0.5856, 0.0212, 0.8389], ["O", 0.5748, 0.716, 0.7632], ["Ba", 0.187, 0.0663, 0.5565], ["Ba", 0.099, 0.9754, 0.9281], ["O", 0.7523, 0.932, 0.6878], ["O", 0.4366, 0.6277, 0.5562], ["O", 0.2749, 0.6914, 0.6205], ["O", 0.5628, 0.7422, 0.4821], ["Ba", 0.7815, 0.815, 0.8025], ["O", 0.2939, 0.0756, 0.4946], ["O", 0.1855, 0.6438, 0.7445], ["O", 0.9867, 0.5038, 0.4404], ["Ba", 0.3297, 0.8754, 0.6078], ["O", 0.1903, 0.8787, 0.7685], ["Ba", 0.1273, 0.0182, 0.8117], ["O", 0.9113, 0.8951, 0.4096], ["Ge", 0.1118, 0.8236, 0.5217], ["O", 0.049, 0.7194, 0.9628], ["Ge", 0.5553, 0.6761, 0.8066], ["Ge", 0.3205, 0.004, 0.8732], ["Ba", 0.6909, 0.3423, 0.5958], ["Ba", 0.8406, 0.0505, 0.5499], ["O", 0.7087, 0.9948, 0.7866], ["O", 0.7955, 0.5788, 0.6569], ["O", 0.9988, 0.4565, 0.6659], ["O", 0.4746, 0.2148, 0.9523], ["O", 0.5868, 0.5565, 0.6865], ["O", 0.7758, 0.2496, 0.4429], ["Ba", 0.1587, 0.6254, 0.6678], ["O", 0.1963, 0.1832, 0.7437], ["Ba", 0.1676, 0.3175, 0.6826], ["Ba", 0.4271, 0.756, 0.88], ["O", 0.9711, 0.0714, 0.8831], ["Ge", 0.9179, 0.5263, 0.636], ["Ba", 0.4756, 0.3411, 0.691], ["O", 0.9978, 0.2774, 0.9552], ["Ba", 0.9918, 0.5005, 0.9621], ["O", 0.0252, 0.9343, 0.5326], ["O", 0.0445, 0.6991, 0.5301], ["O", 0.1384, 0.2087, 0.6166], ["Ba", 0.2725, 0.295, 0.5094], ["Ba", 0.0411, 0.3724, 0.8513], ["O", 0.1302, 0.9779, 0.6221], ["Ba", 0.464, 0.6131, 0.6307], ["O", 0.4499, 0.3978, 0.7541], ["O", 0.2331, 0.8876, 0.876], ["O", 0.151, 0.8333, 0.4785], ["O", 0.5631, 0.232, 0.825], ["O", 0.9579, 0.9073, 0.8292], ["O", 0.0535, 0.3693, 0.7436], ["O", 0.1302, 0.6401, 0.4065], ["O", 0.8537, 0.3714, 0.5209], ["O", 0.1906, 0.3164, 0.8033], ["O", 0.4707, 0.9726, 0.4349], ["Ba", 0.8114, 0.17, 0.8105], ["Ba", 0.4645, 0.2813, 0.8796], ["O", 0.2296, 0.8388, 0.5479], ["O", 0.6468, 0.5161, 0.5498], ["Ba", 0.7638, 0.8278, 0.9306], ["Ge", 0.7139, 0.49, 0.6836], ["O", 0.789, 0.493, 0.9503], ["O", 0.3456, 0.0327, 0.8295], ["O", 0.3359, 0.7988, 0.7192], ["O", 0.2617, 0.1125, 0.8958], ["Ge", 0.2178, 0.5139, 0.9139], ["O", 0.2059, 0.3926, 0.5615], ["O", 0.1091, 0.8161, 0.7011], ["O", 0.4495, 0.9684, 0.8909], ["O", 0.6978, 0.3602, 0.6652], ["O", 0.4091, 0.1245, 0.5651], ["O", 0.7793, 0.6398, 0.4857], ["O", 0.371, 0.3746, 0.9877], ["O", 0.5539, 0.9701, 0.5266], ["O", 0.6595, 0.588, 0.8203], ["Ba", 0.4201, 0.5785, 0.4711], ["Ba", 0.8779, 0.2946, 0.7085], ["Ba", 0.0162, 0.3124, 0.5704], ["O", 0.6135, 0.1179, 0.41], ["Ba", 0.9733, 0.5829, 0.7556], ["Ba", 0.6107, 0.7754, 0.5529], ["O", 0.7653, 0.9648, 0.8714], ["O", 0.0803, 0.5127, 0.9017], ["O", 0.7862, 0.8784, 0.5791], ["O", 0.127, 0.1124, 0.9849], ["Ba", 0.3723, 0.896, 0.49], ["O", 0.4737, 0.768, 0.9523], ["Ba", 0.4182, 0.5956, 0.7282], ["O", 0.6119, 0.5736, 0.4367], ["O", 0.3269, 0.483, 0.6755], ["O", 0.2703, 0.6417, 0.9028], ["Ba", 0.662, 0.3659, 0.4898]]}, "definitions": "The barrier for holes is the channel's valence edge less the insulator's, and that for electrons is the insulator's conduction edge less the channel's. By our own rule, the glass's valence edge passes over one filled level for every 20 anions, which in oxides usually puts it 0.2 to 0.7 eV under the highest, and with nitrogen can put it further. Its conduction edge passes over up to as many empty levels that are spread over fewer than ten atoms.", "run_times": ["r²SCAN and HSE06 on the channel's crystal in our DFT code (8 atoms): 64 s on 16 vCPUs (AMD EPYC).", "melt, quench and vibrations of the glass with PET-MAD, 6 runs (99 atoms): 1,692 to 2,263 s each on 4 vCPUs (AMD EPYC).", "r²SCAN relaxation of the glass in our DFT code, 6 runs (99 atoms): 200 to 810 s each on 16 vCPUs (AMD EPYC, Intel Xeon).", "levels of the glass in our DFT code, once with HSE06 and twice with dielectric-dependent PBE0, 6 runs (99 atoms): 395 to 1,035 s each on 16 vCPUs (AMD EPYC, Intel Xeon).", "melt and quench of the insulator on the channel with PET-MAD, 10 runs (243 atoms): 666 to 3,093 s each on 16 vCPUs (AMD EPYC, Intel Xeon).", "r²SCAN relaxation of the stack in our DFT code, 10 runs (243 atoms): 465 to 885 s each on 16 vCPUs (AMD EPYC, Intel Xeon)."]}